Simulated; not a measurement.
{"formula": "Ca2CuO2F2", "space_group": "I4/mmm", "property": "lattice thermal conductivity", "of": {"temperature_K": 300}, "method": {"name": "the phonons' Boltzmann equation with three-phonon, four-phonon and isotope scattering but none by spins, and wave-like tunnelling between branches, on forces from r²SCAN", "program": "The DFT code, phono3py 4.13 and FourPhonon 1.3, with our own scripts for the force constants", "known_error": "In our test of r²SCAN near 300 K on 44 crystals that are bonded in three dimensions, it lay typically 13% above single crystals' measured values and 50% above polycrystals', and one in ten was off by a factor of 2. None of those was a metal or a magnet, or held hydrogen."}, "notes": ["The crystal is taken as perfectly ordered, and any mixing of its elements on one kind of site, as in a solid solution, would usually lower the conductivity, and greatly if their masses differ widely.", "The conductivity is a mean over directions, for the perfect lattice as it is at 0 K, whether or not that survives to this temperature.", "The force constants were fitted to the forces in 50 randomly displaced supercells, without the long-range forces of Born charges, for which the crystal's gap in r²SCAN is too narrow.", "The strongest bonds set the cubic forces' share, which says little of a loosely held atom.", "The carriers' medians are weighted by the heat that each mode carries, and that of the free path needn't be the product of the other two. These medians follow whichever modes still carry the heat, so more scattering can raise them.", "Branches are counted from the lowest at each wavevector.", "The phonons' mesh has 1,690 wavevectors, and a listed mode's share of the heat is that of all its equivalent wavevectors together. The modes nearest Γ also stand for the longer waves that the mesh misses, so their shares, and those of the lowest frequencies, depend on the mesh.", "Tunnelling between branches is in the conductivity, and is left out of the shares of the heat and of the medians.", "The heat capacity and the diffusivity too are the vibrations' alone.", "Wavevectors q are in the reciprocal axes of the conventional cell.", "The remaining notes are on the crystal's structure and ground state.", "r²SCAN can choose the wrong magnetic order, or give one to a crystal that really has none."], "caution": "The crystal's structure or ground state is in some doubt; see the notes after the results.", "structure": {"cell": {"a": 3.839, "c": 11.778}, "sites": [["Ca", "4e", 0, 0, 0.365], ["Cu", "2a", 0, 0, 0], ["O", "4c", 0, 0.5, 0], ["F", "4d", 0, 0.5, 0.25]], "relaxed_in": "r²SCAN", "starting_structure": "a calculated one, made by putting other elements into a structure from the Materials Project or the Crystallography Open Database and relaxing it with the learned potential PET-OMat"}, "values": {"conductivity_W_per_m_K": 7.7, "conductivity_by_axis_W_per_m_K": {"a": 9.0, "b": 9.0, "c": 5.0}, "isotopically_pure_conductivity_W_per_m_K": 7.7, "conductivity_in_100_nm_grains_W_per_m_K": 6.0, "conductivity_by_axis_within_one_100_nm_grain_W_per_m_K": {"a": 6.9, "b": 6.9, "c": 4.2}, "frequency_below_which_heat_is_carried_in_100_nm_grains_cm-1": {"50%": 148, "90%": 302}, "percent_of_heat_by_the_lowest_three_branches_in_100_nm_grains": 50, "lattice_thermal_diffusivity_mm2_per_s": 2.7, "isochoric_heat_capacity_MJ_per_m3_K": 2.84, "heat_carriers": {"median_free_path_nm": 10, "median_speed_km_per_s": 3.8, "median_lifetime_ps": 2.7, "percent_of_heat_capacity_that_carries_half_the_heat": 2.4}, "frequency_below_which_heat_is_carried_cm-1": {"50%": 118, "90%": 285}, "percent_of_heat_by_frequency_cm-1": {"0 to 50": 21, "50 to 100": 23, "100 to 150": 17, "150 to 200": 14, "200 to 250": 10, "250 to 300": 7, "300 to 350": 3, "350 to 400": 1, "over 400": 4}, "percent_of_heat_by_branch": {"1": 12, "2": 29, "3": 19, "4": 6, "5": 4, "6": 4, "7 to 21": 26}, "modes_that_carry_the_most_heat": [{"branch": 2, "at": "q = (1/13, 0, 0)", "equivalent_wavevectors": 4, "frequency_cm-1": 33, "speed_km_per_s": 4.9, "lifetime_ps": 110, "percent_of_heat": 8.7}, {"branch": 3, "at": "q = (1/13, 0, 0)", "equivalent_wavevectors": 4, "frequency_cm-1": 49, "speed_km_per_s": 7.2, "lifetime_ps": 16, "percent_of_heat": 2.6}, {"branch": 2, "at": "q = (1/13, 0, 1/5)", "equivalent_wavevectors": 8, "frequency_cm-1": 38, "speed_km_per_s": 4.5, "lifetime_ps": 22, "percent_of_heat": 2.2}, {"branch": 1, "at": "q = (1/13, 0, 1/5)", "equivalent_wavevectors": 8, "frequency_cm-1": 38, "speed_km_per_s": 4.6, "lifetime_ps": 21, "percent_of_heat": 2.2}, {"branch": 3, "at": "q = (1/13, 1/13, 0)", "equivalent_wavevectors": 4, "frequency_cm-1": 76, "speed_km_per_s": 7.9, "lifetime_ps": 13, "percent_of_heat": 2.0}, {"branch": 3, "at": "q = (1/13, 1/13, 1/5)", "equivalent_wavevectors": 8, "frequency_cm-1": 79, "speed_km_per_s": 7.5, "lifetime_ps": 7.7, "percent_of_heat": 2.0}, {"branch": 3, "at": "q = (1/13, 0, 1/5)", "equivalent_wavevectors": 8, "frequency_cm-1": 55, "speed_km_per_s": 6.5, "lifetime_ps": 6.7, "percent_of_heat": 1.4}, {"branch": 2, "at": "q = (2/13, 0, 1/5)", "equivalent_wavevectors": 8, "frequency_cm-1": 67, "speed_km_per_s": 4.5, "lifetime_ps": 17, "percent_of_heat": 1.4}], "heat_capacity_weighted_anharmonic_linewidth_percent_of_frequency": 2.9, "cubic_forces_at_classical_thermal_displacements_percent_of_harmonic": 18, "four_phonon_percent_of_heat_carrying_phonons_scattering": 12, "tunnelling_percent_of_conductivity": 8}, "ground_state": {"method": "r²SCAN", "program": "dft", "energy_above_hull_meV_per_atom": 13, "magnetic_order": "antiferromagnetic"}, "notes_on_the_results": {"notes": ["The forces are those of the antiferromagnetic state that was calculated, at 0 K. Its spins then have less symmetry than the crystal, so the fit averages the force constants over their domains, and misses the harmonic forces by 1.4%. Heat that the spins carry is left out, and so is their scattering of phonons. That scattering would lower the lattice's part, above all where the spins are disordered. In our test at 300 K, MnF₂, MnO and MnTe, and NiO and Fe₂O₃ with a U, came out at 0.7 to 1.4 times their measured conductivities, but Cr₂O₃ at 3.4 times.", "The conductivity would be 14% higher without four-phonon scattering, and 1% lower in the relaxation-time approximation.", "Our own correction for the longest sound waves, which phono3py's mesh samples poorly, gives 9% of the conductivity.", "The grains' walls are taken to scatter every phonon. The conductivity in grains includes 0.59 W/(m K) of tunnelling, which was calculated again with the walls' scattering added to the modes' widths. The values by axis within one grain include tunnelling.", "Tunnelling isn't calculated again for the mean values without four-phonon scattering and with one isotope of each element, but is held at 0.59 W/(m K).", "By the fitted force constants, the lowest optical mode at Γ is 149 cm⁻¹, moving the atoms mostly perpendicular to c, with 37% of its kinetic energy on Cu, 36% on F, 14% on O and 13% on Ca; and the lowest mode of the waves that double the cell, at the zone-boundary point q = (0, 0, 1), is 79 cm⁻¹, moving the atoms mostly perpendicular to c, with 52% of its kinetic energy on Cu, 25% on O and 22% on Ca. A mode can be low because its atoms are heavy, so these shares needn't show which atom is held most loosely.", "A separate calculation of its harmonic spectrum, by frozen waves, found no imaginary mode at its own wavevectors.", "The remaining notes are on the crystal's structure and ground state.", "Without a U, the gap in r²SCAN of a compound with moments on an open d shell can be several times too narrow."]}, "run_times": {"this_property": ["Drawing of randomly displaced supercells: 2 s on 4 vCPUs (AMD EPYC).", "r²SCAN single point, 54 runs (spin-polarised): from 33 s (56 atoms, 24 k-points) to 2.2 min (70 atoms, 54 k-points) on 16 vCPUs (AMD EPYC), summing to 54 min.", "phono3py and FourPhonon, phonon Boltzmann transport with three-phonon scattering and randomly sampled four-phonon processes, after a fit of force constants to given forces (7 atoms, 1,690 three-phonon q-points): 3.9 min on 16 vCPUs (Intel Xeon).", "Together these used 15 vCPU-hours."]}}